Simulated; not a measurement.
{"formula": "Sc5O", "space_group": "C2/c", "property": "magnetic moments under pressure", "method": {"name": "r²SCAN, from cells of slightly less and more volume with the shape and atoms relaxed, at 0 K", "program": "dft", "known_error": "In our tests of r²SCAN on three strongly magnetic metals, the net moment's fall with pressure was within 12% of the measured one in two of them, but three times too small in YFe₂, and in 29 crystals whose d ln m/d ln V was 1 or more, another meta-GGA found no magnetic order in half, and typically differed by a factor of two in the rest."}, "caution": "Some of these results are doubtful; see the notes after them.", "structure": {"cell": {"a": 8.593, "b": 7.701, "c": 8.46, "beta": 119.12}, "sites": [["Sc", "4e", 0, 0.0614, 0.25], ["Sc", "8f", 0.0366, 0.2875, 0.9598], ["Sc", "8f", 0.2098, 0.4331, 0.3473], ["O", "4a", 0, 0, 0]], "relaxed_in": "r²SCAN", "starting_structure": "a calculated one from the Alexandria database"}, "values": {"log_moment_slope_with_log_volume": 0.22, "hydrostatic_bulk_modulus_GPa": 75.3}, "ground_state": {"method": "r²SCAN", "program": "dft", "energy_above_hull_meV_per_atom": 92, "magnetic_order": "ferromagnetic", "kind_of_order_is_decided_in_this_method": false}, "notes_on_the_results": {"notes": ["With 2% less and more volume (steps of 0.02 in ln V), and the shape and atoms relaxed, in the same magnetic order, the pressure changes by +1.56 and −1.45 GPa, which is a bulk modulus of 75.3 GPa. Each 1% of volume changes a by 0.29%, b by 0.47% and c by 0.21%, and the angles too.", "The integral of the spin density's size, which is 0.15 μB per atom, changes by −0.22% when squeezed and by +0.67% when stretched, so d ln m/d ln V is 0.22. The net moment changes by −0.004 and +0.009 μB per formula unit.", "Its elastic constants didn't settle whether the structure is mechanically stable, and these results are for it with its symmetry kept.", "The remaining notes are on the crystal's structure and ground state.", "The magnetic order is undecided, since a rougher run with opposed spins, which are slight within the atomic spheres, ended near or below parallel spins and wasn't followed up. DFT often gives a metal weak moments that the real one lacks, so this one's may not be real."]}, "run_times": {"this_property": ["r²SCAN relaxation in a fixed cell, 9 runs (12 atoms, 384 k-points, spin-polarised): from 50 s (1 step) to 2.5 min (4 steps) on 16 vCPUs (AMD EPYC), summing to 13 min."]}}